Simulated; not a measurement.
{"formula": "LaFeRuP2", "space_group": "I-4m2", "property": "altermagnetism and spin splitting", "method": {"name": "r²SCAN", "program": "dft", "known_error": "Its classing of a given order agreed with a second analysis for all 137 antiferromagnets in our tests, so it is as sure as the calculated order and structure."}, "notes": ["In the calculated order, spins are opposed in half of the Fe–Fe pairs at 3.91 Å and in all at 5.53 Å. The real crystal's pattern can be another.", "The remaining notes are on the crystal's structure and ground state.", "r²SCAN puts the magnetic metals Cr, Fe and Co too low in energy beside many of their compounds, so one that has been made can seem unstable, most of all where that element is among its competing phases.", "r²SCAN can give a metal moments that are too large, or that the real one lacks, and can choose the wrong order."], "values": {"is_altermagnet": false, "largest_spin_moment_within_a_sphere_μB": 0.93}, "structure": {"cell": {"a": 3.911, "c": 11.102}, "sites": [["La", "2a", 0, 0, 0], ["Fe", "2c", 0, 0.5, 0.25], ["Ru", "2d", 0, 0.5, 0.75], ["P", "4e", 0, 0, 0.3528]], "relaxed_in": "r²SCAN", "starting_structure": "a calculated one from the Alexandria database"}, "ground_state": {"method": "r²SCAN", "program": "dft", "energy_above_hull_meV_per_atom": 59, "magnetic_order": "antiferromagnetic"}, "notes_on_the_results": {"notes": ["It isn't an altermagnet, since a translation takes one spin's atoms to the other's, which makes the two spins' bands the same at every k-point. None of the orders that were searched is one."]}}